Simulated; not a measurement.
{"stack": "SiO₂ on the polar faces of GaN", "model": "The clean cell has 266 atoms and is 11.5 × 11.5 Å in the plane. It repeats 12 Å of GaN and 13 Å of amorphous SiO₂, with no vacuum. In the plane the GaN has r²SCAN's lattice constant (a = 3.184 Å). The film is one small, fully bonded network of about 2.3 g/cm³, which stands in for the glass. Interface 1 has 12 Ga–O bonds to the film. Interface 2 has seven N–Si and four N–Ga bonds to the film, with four Ga atoms in the film beside it. Both faces' bonding was chosen by counting electrons, to fill every bond and to offset the crystal's polarisation. The cell has one threefold Ga atom and three threefold O atoms. The cell is one of 48 networks that were annealed by switching bonds under a model of springs, with six H atoms on chosen sorts of site. The learned potential PET-MAD relaxed the lowest, and r²SCAN chose among eight for a low energy, a clean gap, a small field in the channel and a usual density. The cell was aged until 47 anneals and pushes with PET-MAD proposed nothing that r²SCAN put 0.01 eV lower. r²SCAN then relaxed its atoms and its period. A real interface has many local structures, and this is only one.", "method": "Plane-wave PAW DFT, with waves that fade out about a cutoff of 510 eV and end at 561, the one k-point (¼, ¼, ¼) and 0.01 eV of Gaussian smearing. The meta-GGA r²SCAN and the screened hybrid HSE06 each relaxed all the atoms, at a fixed lattice. A layer's band edges are calculated apart, in the same functional on a k-mesh, and lined up by the potential at its inner atoms. They are the bulk material's, and lack a thin layer's confinement, though a monolayer's are those of the lone sheet. A crystal's have r²SCAN's shift from spin–orbit coupling, which nothing else has, and a glass's lie in the tails of its bands. The edges of GaN are its own crystal's, unstrained, over the whole zone and with r²SCAN's shift from spin–orbit coupling. The edges of amorphous SiO₂ are the mean highest filled and lowest empty levels of 6 bulk cells of about 110 atoms, less any on an atom that lacks a bond. They lie in its bands' tails, lack spin–orbit coupling, and in HSE06 scatter by 0.03 and 0.02 eV. Learned potentials quenched those cells, which were picked from more for a low energy and a wide gap, and DFT relaxed them.", "known_errors": "Against 36 measured valence offsets at insulators, HSE06 was 0.73 eV off on average (36% of their size), mostly too low. That missed our marks, but beat predicting no change between like cases. Against 21 measured barriers for electrons, counted from either edge of the channel, HSE06 was 0.62 eV off on average (19% of their size). That missed our marks, but beat predicting no change between like cases. Laboratories differ by over 1 eV on several of these pairs, and many samples have an interlayer that these stacks lack. This stack's HSE06 barrier for holes from GaN into amorphous SiO₂, at its (0001) face, is 1.16 eV (53%) under the median of 4 laboratories' measurements, which span 1.4 eV. This stack's HSE06 barrier for holes from GaN into amorphous SiO₂, at its (000-1) face, is 1.60 eV (60%) under the median of 2 laboratories' measurements, which span 1.1 eV. This stack's HSE06 barrier for electrons from GaN into amorphous SiO₂, at its (0001) face, is 0.31 eV (11%) over one laboratory's measurement. This stack's HSE06 barrier for electrons from GaN into amorphous SiO₂, at its (000-1) face, is 1.10 eV (52%) over one laboratory's measurement. So small an interface with a glass has a dipole of its own: over the unstrained models of SiO₂ on Si(001), HSE06's barrier for holes runs from 3.4 to 4.1 eV, a range of 18%. G₀W₀'s edges aren't shown to be better than the hybrids'. It has no vertex terms or vibrations, its gap of Si is 1.41 eV, or 26% over the 1.12 measured at room temperature, and a start from r²SCAN made seven crystals' gaps 6 to 15% narrower.", "band_offsets": [{"at": "interface 1, the Ga face, (0001), of GaN under SiO₂", "from": "GaN", "into": "amorphous SiO₂", "barrier for holes, eV": {"HSE06": 1.04, "HISS": 1.33, "TASK": 0.92, "r²SCAN": 0.76}, "barrier for electrons, eV": {"HSE06": 3.22, "HISS": 3.16, "TASK": 4.47, "r²SCAN": 3.24}}, {"at": "interface 2, the N face, (000-1), of GaN under SiO₂", "from": "GaN", "into": "amorphous SiO₂", "barrier for holes, eV": {"HSE06": 1.05, "HISS": 1.29, "TASK": 0.89, "r²SCAN": 0.76}, "barrier for electrons, eV": {"HSE06": 3.21, "HISS": 3.2, "TASK": 4.5, "r²SCAN": 3.24}}], "layers": [{"material": "GaN", "heights_angstrom": [0.0, 12.5], "bulk_gap_eV": {"HSE06": 3.21, "HISS": 4.06, "TASK": 3.11, "r²SCAN": 2.36}, "the edges' shifts by G₀W₀ from HSE06, in the bulk crystal, eV": {"valence": -0.8, "conduction": -0.1}, "HSE06's slope of an electron's energy along z, eV/nm, by a fit that is drawn towards zero where the sites scatter": 0.04}, {"material": "amorphous SiO₂", "heights_angstrom": [12.5, 25.2], "bulk_gap_eV": {"HSE06": 7.47, "HISS": 8.54, "TASK": 8.5, "r²SCAN": 6.36}, "HSE06's slope of an electron's energy along z, eV/nm, by a fit that is drawn towards zero where the sites scatter": -0.05}], "this_cell's_own_gap_at_its_k_point_eV": {"HSE06": 4.01, "HISS": 4.76, "TASK": 3.94, "r²SCAN": 3.13}, "structure_in_HSE06": {"lattice_angstrom": [[11.479, 0.0, 0.0], [-0.441, 11.47, 0.0], [0.483, -0.349, 25.17]], "symbols": ["N", "N", "N", "N", "N", "N", "N", "N", "N", "N", "N", "N", "N", "N", "N", "Ga", "Ga", "Ga", "Ga", "Ga", "Ga", "Ga", "Ga", "Ga", "Ga", "Ga", "Ga", "Ga", "Ga", "Ga", "N", "N", "N", "N", "N", "N", "N", "N", "N", "N", "N", "N", "N", "N", "N", "Ga", "Ga", "Ga", "Ga", "Ga", "Ga", "Ga", "Ga", "Ga", "Ga", "Ga", "Ga", "Ga", "Ga", "Ga", "N", "N", "N", "N", "N", "N", "N", "N", "N", "N", "N", "N", "N", "N", "N", "Ga", "Ga", "Ga", "Ga", "Ga", "Ga", "Ga", "Ga", "Ga", "Ga", "Ga", "Ga", "Ga", "Ga", "Ga", "N", "N", "N", "N", "N", "N", "N", "N", "N", "N", "N", "N", "N", "N", "N", "Ga", "Ga", "Ga", "Ga", "Ga", "Ga", "Ga", "Ga", "Ga", "Ga", "Ga", "Ga", "Ga", "Ga", "Ga", "N", "N", "N", "N", "N", "N", "N", "N", "N", "N", "N", "N", "N", "N", "N", "Ga", "Ga", "Ga", "Ga", "Ga", "Ga", "Ga", "Ga", "Ga", "Ga", "Ga", "Ga", "Ga", "Ga", "Ga", "O", "O", "O", "O", "H", "H", "Ga", "O", "O", "O", "Ga", "O", "O", "O", "Ga", "O", "O", "O", "Ga", "O", "O", "O", "H", "H", "H", "H", "Si", "Si", "Si", "Si", "Si", "Si", "Si", "Si", "Si", "Si", "Si", "Si", "Si", "Si", "Si", "Si", "Si", "Si", "Si", "Si", "Si", "Si", "Si", "Si", "Si", "Si", "Si", "Si", "Si", "Si", "Si", "Si", "Si", "O", "O", "O", "O", "O", "O", "O", "O", "O", "O", "O", "O", "O", "O", "O", "O", "O", "O", "O", "O", "O", "O", "O", "O", "O", "O", "O", "O", "O", "O", "O", "O", "O", "O", "O", "O", "O", "O", "O", "O", "O", "O", "O", "O", "O", "O", "O", "O", "O", "O", "O", "O", "O", "O", "O", "O", "O"], "positions_angstrom": [[1.89, 0.47, 0.86], [1.01, 3.48, 0.86], [0.12, 6.49, 0.73], [4.11, 2.73, 0.97], [3.22, 5.74, 0.72], [2.3, 8.86, 0.45], [7.2, 1.94, 0.91], [6.25, 4.89, 0.75], [10.31, 1.2, 0.92], [9.38, 4.2, 0.71], [5.41, 8.02, 0.7], [4.59, 11.13, 0.62], [8.46, 7.22, 0.51], [7.72, 10.36, 0.86], [10.71, 9.58, 0.83], [0.56, 1.71, 1.5], [3.72, 0.89, 1.36], [2.76, 4.01, 1.44], [6.76, 0.13, 1.4], [5.88, 3.2, 1.53], [1.88, 7.07, 1.27], [1.03, 10.1, 1.32], [5.0, 6.21, 1.38], [4.07, 9.36, 1.23], [8.98, 2.45, 1.44], [8.01, 5.45, 1.27], [7.2, 8.56, 1.33], [11.12, 4.75, 1.37], [10.25, 7.75, 1.26], [9.45, 10.9, 1.5], [0.58, 1.69, 3.42], [3.68, 0.9, 3.34], [2.76, 3.99, 3.37], [6.75, 0.13, 3.35], [5.87, 3.2, 3.44], [1.9, 7.06, 3.25], [1.02, 10.08, 3.28], [4.98, 6.27, 3.32], [4.09, 9.33, 3.23], [8.95, 2.45, 3.39], [8.06, 5.51, 3.26], [7.19, 8.54, 3.28], [11.14, 4.73, 3.32], [10.25, 7.79, 3.25], [9.42, 10.85, 3.42], [1.91, 0.39, 3.97], [1.0, 3.48, 4.0], [0.12, 6.53, 3.9], [4.08, 2.69, 4.0], [3.21, 5.78, 3.95], [2.35, 8.82, 3.93], [7.19, 1.91, 4.01], [6.31, 5.01, 3.98], [10.29, 1.18, 4.03], [9.37, 4.25, 3.96], [5.41, 8.06, 3.92], [4.54, 11.09, 3.96], [8.5, 7.27, 3.94], [7.63, 10.32, 3.97], [10.74, 9.55, 3.95], [1.89, 0.39, 5.92], [0.99, 3.47, 5.93], [0.12, 6.53, 5.88], [4.07, 2.7, 5.95], [3.23, 5.77, 5.89], [2.35, 8.83, 5.89], [7.17, 1.92, 5.95], [6.3, 5.01, 5.93], [10.28, 1.17, 5.97], [9.37, 4.25, 5.91], [5.42, 8.05, 5.9], [4.54, 11.09, 5.93], [8.5, 7.28, 5.9], [7.63, 10.33, 5.93], [10.75, 9.56, 5.9], [0.59, 1.68, 6.56], [3.65, 0.9, 6.55], [2.75, 4.0, 6.55], [6.75, 0.13, 6.57], [5.86, 3.22, 6.55], [1.9, 7.04, 6.5], [1.01, 10.08, 6.57], [4.98, 6.28, 6.57], [4.11, 9.31, 6.57], [8.94, 2.46, 6.54], [8.05, 5.51, 6.59], [7.19, 8.55, 6.57], [11.14, 4.74, 6.53], [10.27, 7.79, 6.54], [9.41, 10.82, 6.54], [0.61, 1.67, 8.52], [3.64, 0.9, 8.5], [2.72, 4.01, 8.49], [6.76, 0.14, 8.52], [5.84, 3.23, 8.5], [1.93, 7.05, 8.43], [1.01, 10.09, 8.55], [4.99, 6.27, 8.53], [4.12, 9.31, 8.55], [8.92, 2.45, 8.46], [8.03, 5.51, 8.55], [7.2, 8.56, 8.53], [11.14, 4.72, 8.47], [10.26, 7.8, 8.49], [9.43, 10.81, 8.49], [1.91, 0.39, 9.22], [0.97, 3.46, 9.18], [0.16, 6.52, 9.0], [4.05, 2.73, 9.06], [3.21, 5.77, 9.17], [2.33, 8.79, 9.14], [7.16, 1.95, 9.12], [6.26, 4.98, 9.24], [10.27, 1.17, 9.01], [9.37, 4.22, 9.12], [5.46, 8.02, 9.2], [4.54, 11.13, 9.12], [8.51, 7.28, 9.19], [7.67, 10.34, 9.16], [10.75, 9.54, 9.2], [1.93, 0.41, 11.28], [0.89, 3.43, 11.2], [0.22, 6.52, 10.86], [3.98, 2.76, 10.94], [3.22, 5.77, 11.1], [2.37, 8.8, 11.08], [7.12, 1.96, 11.07], [6.21, 4.96, 11.25], [10.23, 1.18, 10.88], [9.35, 4.21, 11.06], [5.48, 8.05, 11.22], [4.53, 11.15, 11.1], [8.51, 7.27, 11.17], [7.74, 10.37, 11.11], [10.79, 9.49, 11.24], [0.43, 1.57, 11.69], [3.74, 1.05, 11.72], [2.71, 4.0, 11.78], [6.8, 0.16, 11.69], [5.72, 3.12, 11.71], [1.89, 7.0, 11.77], [1.09, 10.03, 11.92], [4.91, 6.27, 11.95], [4.13, 9.34, 11.46], [8.92, 2.42, 11.65], [8.02, 5.45, 11.76], [7.27, 8.62, 11.88], [11.1, 4.84, 11.6], [10.35, 7.6, 11.66], [9.54, 10.91, 11.67], [4.87, 2.06, 13.2], [10.62, 6.04, 13.05], [10.96, 0.33, 13.17], [1.48, 9.77, 13.66], [1.67, 6.94, 13.29], [2.72, 3.93, 13.31], [5.6, 10.71, 23.79], [5.35, 0.05, 22.35], [7.79, -0.24, 23.83], [5.73, 8.97, 23.43], [0.77, 5.9, 23.94], [2.34, 5.05, 23.57], [11.06, 4.61, 23.55], [1.14, 7.65, 23.53], [10.86, 0.9, 24.11], [9.91, 10.66, 23.85], [1.12, 1.18, 23.75], [9.79, 2.24, 23.62], [6.61, 4.01, 23.97], [4.93, 4.5, 23.5], [6.03, 2.25, 23.57], [8.37, 4.42, 23.65], [7.17, 1.9, -0.12], [10.65, 9.7, -0.18], [1.02, 3.42, -0.16], [4.19, 2.75, -0.04], [8.13, 5.95, 19.06], [2.38, 9.48, 14.95], [2.3, 8.7, 23.78], [6.77, 4.3, 16.17], [4.74, 11.07, 15.98], [8.52, 6.93, 16.44], [2.87, 9.36, 20.94], [5.27, 5.92, 17.85], [9.83, 0.93, 14.24], [4.83, 1.48, 22.81], [9.43, 10.1, 20.36], [9.77, 7.36, 21.29], [10.89, 3.2, 15.93], [4.88, -0.19, 19.03], [4.95, 2.42, 14.8], [8.53, 7.06, 23.94], [1.2, -0.15, 20.06], [8.01, 0.3, 19.0], [8.82, 3.19, 18.05], [9.8, 3.78, 24.05], [3.92, 6.66, 15.12], [2.49, 4.02, 15.93], [0.99, 7.29, 19.6], [2.75, 4.86, 18.92], [9.6, 5.58, 14.24], [3.13, 2.08, 20.28], [0.48, 9.58, 17.51], [7.07, 10.37, 14.39], [2.32, 0.28, 24.27], [5.74, 7.57, 24.1], [9.01, 9.63, 17.5], [8.44, 10.17, 24.26], [3.78, 5.39, 24.1], [2.27, 8.03, 20.24], [8.11, 10.96, 17.69], [1.68, 10.45, 21.04], [3.7, 1.05, 23.95], [7.9, 3.28, 16.71], [4.06, 5.81, 18.91], [1.67, 10.2, 23.88], [8.16, 11.08, 20.34], [0.53, 8.16, 18.3], [3.15, 8.06, 14.93], [10.34, 3.34, 17.47], [9.38, 9.19, 19.02], [10.7, 11.09, 20.49], [1.52, 9.56, 16.3], [0.9, 10.78, 18.53], [6.05, 3.63, 14.88], [0.97, 3.5, 15.69], [2.62, 4.11, 17.51], [10.58, 1.68, 15.45], [4.78, 6.38, 13.78], [8.57, 1.81, 18.82], [6.42, 0.26, 19.16], [6.6, 6.41, 18.68], [7.37, 5.82, 16.03], [4.0, 1.14, 19.28], [10.49, 9.85, 16.86], [4.03, 10.03, 20.0], [11.23, 7.13, 20.65], [8.95, 2.0, 13.41], [9.11, 6.45, 17.86], [9.48, 8.94, 21.47], [7.4, 8.95, 13.67], [10.14, 4.25, 14.96], [8.5, 11.13, 14.73], [3.96, 2.18, 21.66], [5.41, 1.19, 15.73], [4.27, 6.93, 23.82], [8.18, 5.3, 13.55], [2.91, 3.64, 19.95], [3.24, 8.92, 22.46], [4.78, 6.76, 16.53], [6.97, 6.57, 23.66], [1.65, 1.38, 20.28], [9.65, 6.76, 22.82], [8.18, 8.5, 16.67], [8.32, 8.64, 23.84], [8.36, 4.35, 19.09], [8.6, 6.61, 20.45], [1.46, 5.79, 19.21], [2.81, 5.47, 15.31], [9.61, 6.82, 15.27], [6.65, -0.15, 13.43], [5.62, 4.43, 17.31], [3.55, 10.62, 14.97], [4.25, 10.8, 17.49], [6.11, 10.25, 15.7], [3.5, 2.91, 15.33]]}, "run_times": ["r²SCAN relaxation (266 atoms): 59 s on 16 vCPUs (AMD EPYC).", "r²SCAN single point with a search for lower states in the DFT code (266 atoms): 203 s on 16 vCPUs (AMD EPYC).", "HSE06 relaxation (266 atoms): 371 s on 16 vCPUs (AMD EPYC).", "HSE06 single point with a search for lower states in the DFT code (266 atoms): 41 s on one H200.", "HISS single point with a search for lower states in the DFT code (266 atoms): 93 s on one H200.", "TASK single point with a search for lower states in the DFT code (266 atoms): 142 s on 16 vCPUs (AMD EPYC)."]}